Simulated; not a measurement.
{"formula": "BiIrS", "space_group": "Pca2_1", "property": "spin–orbit splittings at the band edges", "method": {"name": "r²SCAN with spin–orbit coupling", "program": "dft", "known_error": "In our tests on 11 semiconductors with no atom heavier than tellurium, r²SCAN's split-off energies were typically 5% under the measured ones (in Carrier and Wei, arXiv:cond-mat/0403409), while its gaps are usually too narrow, and its spin splittings have had only one test against measurement (Sakano et al., arXiv:1205.3005)."}, "notes": ["The bands, and so the gap, were made self-consistent with spin–orbit coupling, with no atom moved.", "Coordinates of k are in the reciprocal axes of the conventional cell."], "caution": "Some of these results are doubtful; see the notes after them.", "structure": {"cell": {"a": 6.198, "b": 6.178, "c": 6.202}, "sites": [["Bi", "4a", 0.1243, 0.1339, 0], ["Ir", "4a", 0.0189, 0.7222, 0.1188], ["S", "4a", 0.1194, 0.6218, 0.7451]], "relaxed_in": "r²SCAN", "starting_structure": "a calculated one from the Alexandria database"}, "values": {"r²SCAN_gap_without_the_coupling_eV": 0.83, "r²SCAN_gap_with_the_coupling_eV": 0.75, "valence_top_at": "near k = (0.34, 0.31, 0.01)", "conduction_bottom_at": "near k = (0.02, 0.04, 0)", "valence_spin_splitting_meV": 220, "conduction_spin_splitting_meV": 47, "conduction_spin_splitting_coefficient_α_eV_Å": 0.52}, "ground_state": {"method": "r²SCAN", "program": "dft", "energy_above_hull_meV_per_atom": 18, "magnetic_order": "none"}, "notes_on_the_results": {"notes": ["In so narrow a gap the coupling may have inverted the bands, which this calculation doesn't check.", "Without the coupling, neither edge is a threefold level that lies clear of the other bands, so no split-off energy is given.", "Spins at the valence edge: the band's two branches lie 216 meV apart. The edge is a valley away from the k-points at which time reversal makes them meet, so it has no linear coefficient. Of such points the band comes nearest to the edge at the zone-boundary point k = (0.5, 0.5, 0), 161 meV lower, near which its branches part by 2αk, with α of 1.33 eV Å along [1 0 0] and next to nothing across it.", "Spins at the conduction edge: the band's two branches lie 47 meV apart. The edge lies 0.047 Å⁻¹ from Γ, where time reversal makes them meet, and 12 meV lower than the band there. Near Γ they part by 2αk, with a linear coefficient α of 0.52 eV Å along [0 1 0], 0.38 along [1 0 0], and next to nothing at right angles to both. The spins turn the opposite way to k as k goes round the point, in Dresselhaus's pattern. Their component along any one axis makes up at most 66% of their squared length, with each direction of k weighted by its splitting squared. Rashba's pattern makes up 3% of the spins' squared length, with the same weights.", "The remaining notes are on the crystal's structure and ground state.", "The crystal lies 18 meV per atom above another structure of this formula, one from the Materials Project in space group P2_13.", "Spin–orbit coupling narrows the gap in r²SCAN little, if at all. In our tests on such compounds of Pb, Bi or Po, that gap was typically 20 to 30% narrower than HSE06's, which may itself be too wide."]}, "run_times": {"this_property": ["r²SCAN+SOC single point with band energies (12 atoms, 54 k-points, with a search for the band edges over many further k-points): 59 s on 16 vCPUs (AMD EPYC)."]}}